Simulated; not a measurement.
{"formula": "Gd2SnS5", "space_group": "Pbam", "property": "band gap", "method": {"name": "HSE06, without phonons or spin–orbit coupling, but for the values that name the coupling", "program": "dft"}, "notes": ["HSE06's band edges were sought on its k-mesh, at points where the ground state's bands lie at or near their edges, and where its own levels pointed to a narrower gap. So a place that symmetry doesn't fix is usually taken from those bands, and is only rough.", "That is with the moments along c, and is only an estimate, since a magnet's band edges may be other states in the two methods.", "Coordinates of k are in the reciprocal axes of the conventional cell.", "The remaining notes are on the crystal's structure and ground state.", "r²SCAN can choose the wrong magnetic order, or give one to a crystal that really has none."], "values": {"band_gap_eV": 0.86, "gap_type": "indirect", "valence_top_at": "near k = (0, 0, 0.12)", "conduction_bottom_at": "Γ", "least_direct_gap_eV": 0.92, "least_direct_gap_at": "Γ", "band_gap_with_spin_orbit_eV": 0.86}, "structure": {"cell": {"a": 7.794, "b": 11.368, "c": 3.836}, "sites": [["Gd", "4g", 0.0311, 0.327, 0], ["Sn", "2b", 0, 0, 0.5], ["S", "2d", 0, 0.5, 0.5], ["S", "4g", 0.1701, 0.0939, 0], ["S", "4h", 0.1737, 0.8058, 0.5]], "relaxed_in": "r²SCAN", "starting_structure": "a measured one from the Crystallography Open Database"}, "ground_state": {"method": "r²SCAN", "program": "dft", "energy_above_hull_meV_per_atom": 2, "band_gap_eV": 0.41, "band_gap_with_spin_orbit_eV": 0.42, "magnetic_order": "antiferromagnetic"}, "notes_on_the_results": {"notes": ["At their nearest, the two edges' k-points lie 0.19 Å⁻¹ apart.", "Spin–orbit coupling doesn't change the gap in r²SCAN on this structure, and so is taken not to change HSE06's."], "on_the_method": {"known_error": "In our tests on 27 semiconductors to which it gave under 1 eV, HSE06 missed the measured gap by 0.2 eV on average."}}, "run_times": {"this_property": ["HSE06 single point with band energies (16 atoms, 30 k-points, bands at 5 k-points, spin-polarised): 78 s on 16 vCPUs (AMD EPYC).", "PBEsol+U single point, 2 runs (16 atoms, 8 k-points, spin-polarised): 13 to 16 s each on 4 vCPUs (AMD EPYC).", "PBEsol+U search for the lowest filling of the orbitals (16 atoms, 8 k-points, spin-polarised, light settings): 35 s on 4 vCPUs (AMD EPYC).", "HSE06 single point with band energies (16 atoms, 30 k-points, bands at 5 k-points, spin-polarised): 5.8 min on 16 vCPUs (AMD EPYC).", "Together these used 2.0 vCPU-hours."]}}